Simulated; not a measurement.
{"fragment": "Ti(NH2)Br2", "formula": "TiH2NBr2", "face": "TiN(100)", "about": "Part of a network of reactions for the thermal atomic layer deposition of TiN on itself. The slab was cut from the crystal at rev-vdW-DF2's lattice (a = 4.230 Å), and is 6.4 Å thick, with its lowest 50% of atoms held and N and Ti outermost. In rev-vdW-DF2 it had the lowest surface energy of 6 endings with the film's own formula, of 6 low-index faces that aren't polar, each in its smallest cell. In rev-vdW-DF2's tests of this slab with Cl, CO and an adatom, a finer k-mesh than the energies' moved an energy of adsorption by up to 0.03 eV (1.4%), a wider cell (where the site was the same) by 0.010 eV (0.5%), and more held layers by 0.12 eV (6.2%), where the percentages are of those energies' mean size. Its low work function can bring the program's warning of density in the vacuum, but 7.5 Å more vacuum moved the energies of NH₃, NH₂ and Br by under 0.001 eV (0.1% of their binding). Vibrations are taken on a rigid slab, so by the reduced mass the stretch of a bond to one of its N, other than H's, can be a quarter or more too low.", "method": "Plane-wave PAW DFT. rev-vdW-DF2 made the structures and vibrations, from starts that learned potentials proposed, and r²SCAN+rVV10, optB88-vdW and RPBE are single points on those structures. optB88-vdW is close kin to rev-vdW-DF2, so their agreement shows little, and RPBE has no dispersion, so it binds large fragments too weakly. A star marks what is adsorbed. Each fragment is alone in its cell on a clean face, where a film that grows is crowded and rough. Energies are electronic, with no zero-point energy unless they say so. The slab is Ti48N48, with its lowest 48 atoms held, in a cell of 1.07 nm² by 22.5 Å, with a dipole correction. Its k-mesh is 2×2 shifted for structures and 3×3 for energies, which are extrapolated from a Gaussian smearing of 0.2 eV. Each energy had a search for lower electronic states. rev-vdW-DF2's also tested for a magnet, and the other methods have spin only where it found one. Free molecules and solids were relaxed in rev-vdW-DF2 too, in cells and meshes of their own, and each method has one cutoff for them and the slab. Atoms count as bonded within 1.22 times the sum of their covalent radii plus 0.1 Å, and hollows of different stacking aren't told apart. Wavenumbers are with the slab held still, so by the reduced mass the stretch of a bond to one of its atoms is too low, by up to about half where that atom is much the lighter.", "search": "The learned potential PET-MAD relaxed 112 starts, which were made by docking it at random sites. It then tried 64 changes to the lowest. Another learned potential relaxed 144 more starts. DFT relaxed 3 of the proposed structures.", "known_errors": ["Against 9 binding energies of H, O and small molecules on Ru, Rh and Ir, derived from measurements, the mean absolute error was 0.33 eV (29% of the mean size) in rev-vdW-DF2, 0.49 (43%) in r²SCAN+rVV10, 0.33 (29%) in optB88-vdW and 0.29 (25%) in RPBE. In rev-vdW-DF2, all of them were too strong. RPBE's error is mostly that of NH₃ and two alkanes, which it binds too weakly or not at all. In rev-vdW-DF2, 7 differences between them of over 0.2 eV (0.61 on average) were 25% off, and 100% had the right sign. So rev-vdW-DF2 missed our pass mark (0.2 eV and 25%, with differences under 50% off and 85% right in sign). Trends between faces are barely tested. No measured case had a halogen, a precursor or a large ligand, or was on Mo or a compound.", "In all 26 whole reactions that were checked against tabulated enthalpies (of metal halides, carbonyls and RuO₄), all four methods put the way from the gaseous precursor to the film too far uphill, by a mean 1.6 to 1.9 eV a molecule (47% to 57% of the mean size). Their spread doesn't show this error, and how it's shared among the steps is unknown.", "A random 75 early fragments were searched again, about three times as hard and from another seed. In rev-vdW-DF2 that found a state over 0.1 eV lower (3% of a mean formation energy) in 6 of them, by at most 0.8 eV. The larger ones among them had had about 50 to 65 starts on PET-MAD, where later ones have 112."], "formation_energy_eV": {"reaction": "Ti(solid) + 2 HBr(g) + NH3(g) → Ti(NH2)Br2* + 1.5 H2(g)", "rev-vdW-DF2": -5.36, "r²SCAN+rVV10": -5.83, "optB88-vdW": -5.67, "RPBE": -3.92, "range": "1.91 eV, 37% of their mean size (0.47 eV without RPBE)", "signs": "agree"}, "in_rev-vdW-DF2": {"bonded": "Ti to 1 N and 4 Ti; Br to 1 Ti (×2); N to 1 Ti", "bonds_to_the_slab_Å": {"Ti1–N(s)": [1.95], "Ti1–Ti(s)": [2.86, 3.02, 3.02, 3.19], "Br2–Ti(s)": [2.85], "Br3–Ti(s)": [2.85], "N4–Ti(s)": [2.17]}, "own_bonds_Å": {"Ti1–Br2": 2.46, "Ti1–Br3": 2.46, "Ti1–N4": 2.01, "N4–H5": 1.02, "N4–H6": 1.02}, "bader_charge_e": -0.23, "bader_charges_e": {"Ti1": 1.6, "Br2": -0.64, "Br3": -0.64, "N4": -1.25, "H5": 0.35, "H6": 0.35}, "work_function_eV": {"clean": 3.17, "with_it": 3.6}, "d_band_centre_of_the_bonded_atoms_when_clean_eV": 0.79, "largest_move_of_a_slab_atom_Å": 0.16, "wavenumbers_cm-1": "40 47 60 80 85 110 149 174 307 320 351 515 542 607 614 1464 3346 3430", "poses_and_their_eV_above_it_on_the_structures_mesh": [["Ti to 1 N and 4 Ti; Br to 1 Ti (×2); N to 1 Ti", 0.0], ["Ti to 1 N and 4 Ti; Br to 1 Ti (×2); N to 1 Ti", 0.06], ["Ti to 1 N and 4 Ti; Br to 1 Ti (×2); N to 1 Ti", 0.09]], "structure_Å": "Ti1 0.00 0.00 2.01; Br2 -0.89 2.16 2.78; Br3 0.02 -2.34 2.78; N4 1.96 0.39 2.15; H5 2.55 -0.35 2.56; H6 2.22 1.29 2.57; Ti(s) -2.31 -0.47 -0.14; Ti(s) -0.60 2.11 -0.06; Ti(s) 1.98 0.39 -0.02; Ti(s) 0.25 -2.19 -0.06; N(s) -0.16 -0.04 0.07"}, "run_times": ["a search for a fragment's poses with the learned potential PET-MAD (102 atoms): 346 s on 16 vCPUs (AMD EPYC).", "relaxations with a learned potential, and not DFT (102 atoms): 21 s on one shared H100.", "rev-vdW-DF2 relaxation of a slab, 4 runs (96 to 102 atoms): 72 to 441 s each on 16 vCPUs (AMD EPYC, Intel Xeon).", "rev-vdW-DF2 single point on a slab, with a search for lower electronic states, 3 runs (96 to 102 atoms): 50 to 518 s each on 16 vCPUs (AMD EPYC, Intel Xeon).", "r²SCAN+rVV10 single point on a slab, with a search for lower electronic states, 2 runs (96 to 102 atoms): 131 to 220 s each on 16 vCPUs (AMD EPYC, Intel Xeon).", "optB88-vdW single point on a slab, with a search for lower electronic states, 2 runs (96 to 102 atoms): 76 to 105 s each on 16 vCPUs (Intel Xeon).", "RPBE single point on a slab, with a search for lower electronic states, 2 runs (96 to 102 atoms): 35 to 47 s each on 16 vCPUs (AMD EPYC, Intel Xeon).", "rev-vdW-DF2 force constants of an adsorbate by finite differences in the DFT code (102 atoms): 2,216 s on 16 vCPUs (Intel Xeon)."]}